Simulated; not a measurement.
{"title": "CF₃I breaking its C–I bond, on bare hexagonal La₂O₃(0001)", "sort": "an etchant's dissociation", "process": "chemical etching, by neutral molecules or atoms in a vacuum, with no ions, light or solvent", "equation": "the surface + CF₃I(g) → CF₃ (on 2 La and 1 O) + I (on 3 La), with the surface's La58–O85 formed", "notation": "A star marks an atom that is bound to the rest of the solid, a dot a dangling bond, and (g) one molecule or atom in the gas.", "surface": "bare hexagonal La₂O₃(0001).", "molecules": ["CF₃I, trifluoroiodomethane"], "series": [{"series": "A molecule breaks one of its bonds on a bare surface (the surface: bare hexagonal La₂O₃(0001))", "what_changes": "the etchant", "here": "CF₃I"}, {"series": "A molecule breaks one of its bonds on a bare surface (the etchant: CF₃I)", "what_changes": "the surface and its site", "here": "bare hexagonal La₂O₃(0001)"}], "method": {"slab": "The slab was cut from the bulk crystal, with 2 layers of five planes, of which the lowest is held. Its back is bare and relaxed. For this record DFT relaxed all but the 45 held atoms of the slab's 90 (La₃₆O₅₄), in a periodic cell of 11.79 by 11.79 Å at 120° (1.20 nm²) that is 27.5 Å high. The cell's sides and the held atoms' places were set beforehand, with our DFT code, another plane-wave PAW code.", "dft": "Plane-wave PAW DFT in VASP 6.6.1, with a cutoff of 500 eV, the Γ point alone, Gaussian smearing of 0.01 eV and a dipole correction. Each gas is one molecule in a box, at the same cutoff. The PAW datasets are VASP's C_GW_new, F_GW_new, I, La_GW and O_GW_new, whose projectors are applied in real space on slabs. Structures were converged on r²SCAN+rVV10's own forces, to 0.03 eV/Å unless a doubt says otherwise, by our optimiser, in which a learned potential only chooses the next point. Each energy is then a single point from a fresh start, with its total moment held at a whole number. Where a closed shell on a slab had orbitals that polarise easily, or a narrow gap, a start with opposed moments was tried too, and a triplet if that won, if the gap was narrow or, in r²SCAN+rVV10, if one atom had filled and empty levels close together. A molecule with a small gap was tried at other total moments. Other methods began from r²SCAN+rVV10's moments, and on a slab kept an open shell's total. The lowest state is given, and that search can miss a lower one. The values in HSE06-D3(BJ), rev-vdW-DF2 and RPBE are such single points on r²SCAN+rVV10's structures, and not those methods' own minima or saddles. RPBE has no dispersion term, so can put a state that dispersion binds, as it does a large adsorbed molecule, far too high. Short launches in RPBE start each run, seed its spins, and print the charges of r²SCAN+rVV10's orbitals, which they then hold still. Their energies and forces, of which VASP can warn, aren't used. HSE06's exact exchange is on VASP's coarser grid (PRECFOCK = Fast), which by an estimate puts about 1% of such cases off by 0.02 to 0.05 eV, or over 10% of a small value.", "search": "Paths were searched with the potential PET-MAD (PET-MAD-S 1.6, learned from r²SCAN without spin), with D3(BJ) added. From 1 choice of reacting atoms it relaxed 307 poses with the bonds half made, tried to climb from 26 of them to saddles, and drove the bonds from 30 other starts, and found 30 paths, repeats included. 2 of the lowest paths were then tried in DFT. A path, or another reaction altogether, may exist. Beside those counts, a second search from 37 new starts, with another learned potential, offered DFT no further path. The lowest product was sought from poses of the whole gas, and then by 193 relaxations in another learned potential, with the fragments set down at random sites or as in like cases' products. DFT relaxed 1 of the forms that those searches gave.", "zero_point_terms": "They are harmonic, from the vibrations of 14 atoms at and around the reacting bonds, with all the others held. DFT's are from central differences of 0.03 Å, which soften the turning of an X–H, so that a free H₂'s or HF's reads up to about 200i cm⁻¹. "}, "known_errors": ["This sort of step hasn't been checked against measurements. Where 17 saddles from the same search were set against experiments, mostly for small molecules on silicon and metals, r²SCAN+rVV10's energy from the gas was off by 0.38 eV on average (70% of their mean size), and too low in 16. These checks, and any counts of repeated searches, are from calculations in our DFT code, another code. The quickest 26 of 28 steps that were searched afresh in both codes had the same sort of outcome, though in one a search found only a part of the path. Their r²SCAN+rVV10 barriers and other energies differed by a mean 0.018 eV (under 2%), and by at most 0.05 eV but for two reaction energies (0.13 and 0.28 eV), whose searches probably found different products. The other 2 weren't compared.", "In a random 44 steps with a whole barrier, a harder search from another seed moved that by a mean 0.04 eV (3%), and lowered no highest saddle by over 0.05 eV, but in two it found only a barrier 0.3 or 0.5 eV (5 or 48%) higher. Of eight with a partial or stray path, it lowered one by 1.05 eV (75% of those barriers' mean). Of 11 with no barrier, it gave a saddle in one. ", "Energies are electronic ones, extrapolated to no smearing, with no zero-point, thermal or entropy terms and no spin–orbit coupling. They hold for this slab and coverage, and the slab's size wasn't varied for this case."], "reacting_bonds": {"mechanism_searched": "One C–I bond parts. The halves were drawn towards open atoms of the surface, but are free to end anywhere, or to part further.", "where_the_product's_search_began": "with I drawn to La and C to O", "bonds_to_break": ["I95–C91"], "pairs_that_the_search_drew_together": ["La73–I95", "O82–C91"]}, "outcome": "No path for this step was found, so the barrier is unknown. The search ended thus: “A self-consistent calculation didn't converge.” The product is the lowest that a separate search with the potential found, relaxed by DFT.", "values": [{"quantity": "barrier", "definition": "No path was found.", "eV": null}, {"quantity": "adsorption energy", "definition": "The energy of the adsorbed complex less that of the reactants apart. It's negative where the gas binds, before it reacts. Only places near the reacting sites were searched.", "eV": {"r²SCAN+rVV10": -0.57, "HSE06-D3(BJ)": -0.69, "rev-vdW-DF2": -0.52, "RPBE": 0.15}, "agreement": "The slab's 3 methods with dispersion agree on the sign, and span 0.17 eV, or 30% of r²SCAN+rVV10's value. RPBE, without dispersion, has the opposite sign to r²SCAN+rVV10.", "zero_point_term_to_add_eV": {"r²SCAN+rVV10": 0.02}}, {"quantity": "reaction energy", "definition": "The energy of the surface after the step less that of the reactants apart. It's negative where the step releases energy.", "eV": {"r²SCAN+rVV10": -3.18, "HSE06-D3(BJ)": -3.48, "rev-vdW-DF2": -2.73, "RPBE": -1.91}, "agreement": "The slab's 3 methods with dispersion agree on the sign, and span 0.75 eV, or 24% of r²SCAN+rVV10's value. RPBE, without dispersion, has the same sign as r²SCAN+rVV10.", "zero_point_term_to_add_eV": {"r²SCAN+rVV10": 0.09}}], "states": {"about": "All of these are r²SCAN+rVV10's, unless a key names another method. An atom's number is its place in the cell, and a bonded neighbour is any atom within about 1.3 times the sum of the covalent radii, which at a saddle can be a mere contact. Energies count from the surface before the step, with any arriving gas far away. Stiff vibrations are the harmonic ones above 1300 cm⁻¹, of the atoms around the reacting bonds alone. A slab's gap and edges are those of the whole thin slab at its k-points, surface states and underside included, so they aren't the material's own. Where a molecule has no bound empty level, its LUMO is a state of its box. The dipole is the whole cell's, and is positive where its positive end is on top. Bader's charges are from VASP's smooth valence density, in basins that critic2 found, and in tests lay up to 0.23 e from those of our DFT code (about 6% of Si's, and 10% of H's). ", "in_order": [{"state": "the surface before the step", "is": "a minimum", "bonded_neighbours_Å": {"La73": "O84 2.35, O82 2.35, O85 2.35, O64 2.72, O68 2.72, O67 2.72", "O82": "La73 2.35, La79 2.35, La74 2.35"}, "bader_charges_e": {"La73": 2.08, "O82": -1.37}, "gap_eV": {"r²SCAN+rVV10": 4.46, "HSE06-D3(BJ)": 5.38}, "band_edges_from_the_vacuum_eV": {"r²SCAN+rVV10": {"highest_filled": -5.8, "lowest_empty": -1.34}, "HSE06-D3(BJ)": {"highest_filled": -6.45, "lowest_empty": -1.07}}, "dipole_e_Å": 0.01}, {"state": "the arriving gas", "is": "a molecule of CIF₃", "lengths_Å": {"I95–C91": 2.16}, "bonded_neighbours_Å": {"C91": "F93 1.33, F94 1.33, F92 1.33, I95 2.16", "I95": "C91 2.16"}, "bader_charges_e": {"C91": 1.85, "I95": 0.13}, "homo_lumo_gap_eV": {"r²SCAN+rVV10": 4.69, "HSE06-D3(BJ)": 5.58}}, {"state": "the adsorbed complex", "is": "a minimum off the path, the lowest that was found with the gas whole, which may lie at another site", "energy_eV": -0.57, "lengths_Å": {"I95–C91": 2.19, "I95–La73": 3.52, "I95–La77": 3.52}, "bonded_neighbours_Å": {"La73": "O84 2.33, O82 2.35, O85 2.42, O68 2.69, O67 2.69, O64 2.72, I95 3.52", "La77": "O89 2.33, O86 2.35, O85 2.42, O71 2.69, O68 2.69, O72 2.72, I95 3.52", "C91": "F93 1.33, F92 1.33, F94 1.36, I95 2.19", "I95": "C91 2.19, La73 3.52, La77 3.52"}, "bader_charges_e": {"La73": 2.08, "La77": 2.08, "C91": 1.75, "I95": 0.17, "sum over the atoms from the gas": -0.07}, "gap_eV": {"r²SCAN+rVV10": 3.74, "HSE06-D3(BJ)": 4.75}, "dipole_e_Å": -0.15, "other_bonds_since_the_reactants": "La77–I95 formed"}, {"state": "the surface after the step", "is": "a minimum", "energy_eV": -3.18, "lengths_Å": {"I95–C91": 4.25, "La73–I95": 3.53, "O82–C91": 1.29}, "stiff_vibrations_per_cm": [1351], "bonded_neighbours_Å": {"La73": "O84 2.28, O85 2.34, O64 2.51, O82 2.61, O67 2.65, O68 2.90, I95 3.53", "O82": "C91 1.29, La73 2.61, La79 2.69, La74 2.70", "C91": "O82 1.29, F93 1.34, F94 1.38, F92 1.39", "I95": "La76 3.43, La73 3.53, La77 3.53"}, "bader_charges_e": {"La73": 2.08, "O82": -1.35, "C91": 2.5, "I95": -0.72, "sum over the atoms from the gas": -0.23}, "gap_eV": {"r²SCAN+rVV10": 3.95, "HSE06-D3(BJ)": 4.83}, "band_edges_from_the_vacuum_eV": {"r²SCAN+rVV10": {"highest_filled": -6.4, "lowest_empty": -2.44}, "HSE06-D3(BJ)": {"highest_filled": -6.87, "lowest_empty": -2.04}}, "dipole_e_Å": -0.66, "other_bonds_since_the_reactants": "La58–O85, La74–F94, La76–I95, La77–I95 and La79–F92 formed"}]}, "structures": {"about": "Positions in Å of the reacting groups and the atoms that hold them, with the vacuum along +z. The minima and saddles are r²SCAN+rVV10's. The slab is periodic in its plane, so two bonded atoms may be printed a cell apart.", "the surface before the step": "O64 0.00 0.00 14.16; O67 3.92 -0.01 14.16; O68 1.96 3.40 14.16; La73 1.96 1.13 15.66; La74 0.00 4.53 15.66; La76 5.89 1.13 15.66; La77 3.92 4.53 15.66; La79 -1.97 1.13 15.66; O82 -0.01 2.26 16.26; O84 1.96 -1.14 16.27; O85 3.92 2.27 16.26", "the surface after the step": "O64 0.08 0.18 14.33; O67 3.83 -0.31 14.17; O68 1.53 3.52 14.24; La73 2.05 1.02 15.62; La74 0.02 4.67 15.70; La76 5.93 1.12 15.72; La77 3.93 4.61 15.74; La79 -2.09 1.08 15.64; O82 0.06 2.21 16.80; O84 1.95 -1.14 16.35; O85 3.95 2.31 15.13; C91 -0.26 2.36 18.05; F92 -1.57 1.97 18.28; F93 0.49 1.67 18.92; F94 -0.21 3.68 18.44; I95 3.98 2.21 18.32"}, "run_times": ["search for the step's paths with the learned potential PET-MAD and D3(BJ), 2 runs (95 atoms): 2,103 to 2,655 s each on 16 vCPUs (AMD EPYC, Intel Xeon).", "starts for a second search with the learned potential PET-MAD and D3(BJ), 2 runs (95 atoms): 232 to 455 s each on 8 vCPUs (Intel Xeon).", "searches for saddles and their ends with a learned potential, and not DFT, 2 runs (95 atoms): 47 to 73 s each on one shared H100.", "r²SCAN+rVV10 relaxation in VASP, with the learned potential PET-MAD choosing the steps, 7 runs (90 to 95 atoms): 772 to 6,746 s each on 32 vCPUs (AMD EPYC, Intel Xeon).", "r²SCAN+rVV10 single point in VASP, after a rough start in RPBE, 6 runs (90 to 95 atoms): 587 to 798 s each on 32 vCPUs (AMD EPYC, Intel Xeon).", "r²SCAN+rVV10 relaxation of a molecule in VASP, with the learned potential PET-MAD choosing the steps (5 atoms): 181 s on 8 vCPUs (AMD EPYC).", "r²SCAN+rVV10 single point of a molecule in VASP, after a rough start in RPBE (5 atoms): 87 s on 8 vCPUs (Intel Xeon).", "r²SCAN+rVV10 search for saddles and their ends in VASP, with the learned potential PET-MAD choosing the steps, 2 runs (95 atoms): 25,348 to 49,762 s each on 32 vCPUs (AMD EPYC, Intel Xeon).", "search for the lowest product with the learned potential PET-MAD and D3(BJ) (95 atoms): 513 s on 16 vCPUs (AMD EPYC).", "rev-vdW-DF2 single point of a molecule in VASP, after a rough start in RPBE (5 atoms): 42 s on 8 vCPUs (AMD EPYC).", "RPBE single point of a molecule in VASP, after a rough start in RPBE (5 atoms): 22 s on 8 vCPUs (AMD EPYC).", "HSE06-D3(BJ) single point of a molecule in VASP, after a rough start in RPBE (5 atoms): 36 s on 8 vCPUs (AMD EPYC).", "rev-vdW-DF2 single point in VASP, after a rough start in RPBE, 4 runs (90 to 95 atoms): 553 to 892 s each on 16 vCPUs (AMD EPYC, Intel Xeon).", "RPBE single point in VASP, after a rough start in RPBE, 4 runs (90 to 95 atoms): 528 to 829 s each on 16 vCPUs (AMD EPYC).", "HSE06-D3(BJ) single point in VASP, after a rough start in RPBE, 4 runs (90 to 95 atoms): 943 to 6,337 s each on 32 vCPUs (AMD EPYC, Intel Xeon).", "r²SCAN+rVV10 force constants by finite differences in VASP, 4 runs (90 to 95 atoms): 11,502 to 16,972 s each on 32 vCPUs (AMD EPYC).", "r²SCAN+rVV10 force constants by finite differences in VASP (5 atoms): 777 s on 8 vCPUs (AMD EPYC)."]}